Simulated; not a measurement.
{"formula": "HgCd3Cl8", "space_group": "R-3m", "property": "point defect", "of": {"defect": "Hg on Cd's site"}, "method": {"name": "r²SCAN+rVV10 supercell at one k-point, searched from several starting structures in PBEsol, corrected for its size, and set against HSE06's band edges", "program": "VASP 6.6.1, with our DFT code for the band edges and the permittivity, and pydefect 0.10.1 for the correction"}, "notes": ["Charges from +2 to −2 were calculated, in a supercell of 48 atoms whose images lie 10.6 Å apart. There, at one mean-value k-point, away from Γ, VASP relaxed 18 defect structures with PBEsol, and then, with r²SCAN+rVV10, the best at each charge that the defect held. A relaxation stops, often at its first step in the second functional, once it is predicted to gain under 4 meV more in the first or 8 meV in the second, and that gain is counted. One that runs out of steps may have up to 50 meV left. The size correction (after Kumagai and Oba) uses a static permittivity of 4.0 to 8.5 by axis.", "An electron that might trap itself beside it wasn't sought. Only the nearest neighbours are listed, so longer bonds may be left out. HSE06 often makes so wide a gap too narrow, by a few tenths of an eV or, in the widest, by over 2 eV, so levels may lie further from one edge or both than is given, and one just inside the true gap may be missed. The edges' error also passes into the formation energies of charged states, and of those with a shallow or localised carrier.", "The remaining notes are on the crystal's structure and ground state.", "The gap of a halide in r²SCAN+rVV10 is typically 25 to 35% too narrow, by our tests."], "caution": "Some of these results are doubtful; see the notes after them.", "structure": {"cell": {"a": 7.7, "c": 17.432}, "sites": [["Hg", "3a", 0, 0, 0], ["Cd", "9e", 0.5, 0, 0], ["Cl", "6c", 0, 0, 0.2511], ["Cl", "18h", 0.1641, 0.8359, 0.5838]], "relaxed_in": "r²SCAN+rVV10", "starting_structure": "a calculated one from the Alexandria database"}, "values": {"host_band_gap_eV": 3.78, "stable_charges": [0], "further_charges_may_be_stable": true, "transition_levels": [], "formation_energy_with_fermi_level_at_valence_band_top_eV": {"0": 0.09}, "formation_energy_with_fermi_level_in_mid_gap_eV": 0.09, "growth_for_these_energies": {"chemical_potentials_from_elements_at_0_K_eV": {"Hg": -0.42, "Cd": -2.17}, "in_equilibrium_with": ["the phases into which the crystal would decompose, in its place", "solid CdCl₂ from the Materials Project", "solid HgCl₂ from the Materials Project", "solid HgCl from the Materials Project"]}}, "ground_state": {"method": "r²SCAN+rVV10", "program": "our DFT code", "energy_above_hull_meV_per_atom": 8, "magnetic_order": "none"}, "notes_on_the_results": {"notes": ["Aligned by the mean electrostatic potential, HSE06's valence-band top lies 0.55 eV below r²SCAN+rVV10's, and its conduction-band bottom 0.35 eV above r²SCAN+rVV10's, whose gap is 2.88 eV with the supercell's settings. These values leave out spin–orbit coupling, which narrows the ground state's gap by 0.04 eV. Unless it is said below, a deep level stays put while those edges move, so its depth changes by that edge's shift.", "At a charge of 0, it has 6 Cl at 2.68 Å, where Cd had 6 Cl at 2.64 Å. At a charge of −2, it has 6 Cl at 2.67 to 2.74 Å, where Cd had 6 Cl at 2.64 Å. At a charge of +1 the defect has the localised hole. 27% of its orbital is on one Hg, with 66% in all on four Cl nearby. The Hg's 6 bonds to Cl, of 2.67 to 2.70 Å, change by between −0.19 and +0.09 Å.", "By these energies the crystal can't form from Cl₂ at 1000 K and 1 bar (−1.20 eV for Cl), so, of the growths that its competing phases allow, the one that needs the least of that gas is taken, whether or not it is the best. These energies put the crystal 8 meV per atom above its competing phases of other formulas, which is within the functional's error, so it is taken as level with them, which narrows the chemical potentials' range or fixes them.", "The following capture's numbers are only for information, and aren't settled, since the energy of one of its two charges isn't. At a charge of +1 the defect can capture an electron from the conduction-band bottom, which frees 3.29 eV. The atoms then move, by 4.2 amu^½ Å in mass-weighted distance, and give 0.72 eV to phonons, so the emission peaks at 2.57 eV. Of that relaxation, 0.23 eV is the correction for the cell's size, mostly for the ions' polarisation beyond it. The motion and its forces are only those within the cell. By the forces that set off that motion, the phonons' mean energy is 26 meV, and so the Huang–Rhys factor is 28. That makes the band 0.32 eV wide at half its height in the cold, and 0.47 eV at 300 K. The two states' parabolas cross 2.3 eV up, which is the classical barrier to capture without light. Any error in HSE06's gap passes into these energies.", "At a charge of −2, but for the move of the conduction-band bottom to HSE06's, electrons are bound hardly more deeply than in the perfect crystal, if at all, and may lie on the host. So that charge isn't counted. A hole traps itself beside it by 0.49 eV, and in the perfect crystal by 0.43 eV, so the defect hardly binds it, and the energy and levels at a charge of +1 aren't counted. Whether a charge more negative than 0 is stable isn't known, since that turns on an energy that this method can't give.", "These numbers aren't settled, and are only for information. With the Fermi level at the valence-band top, the formation energy came out at −0.40 eV at a charge of +1, 3.72 eV at −1 and 7.22 eV at −2. A localised carrier's energy is from an orbital of the distorted cell without it, and moves with its band edge from r²SCAN to HSE06. Counted from the valence-band top, the runs put the level (+1/0) at 0.49 eV and the level (0/−2) at 3.57 eV."], "on_the_method": {"known_error": "This sort of defect wasn't checked systematically, but donors' levels deeper than 0.1 eV were 0.4 eV from measured ones on average, and anion vacancies' 0.6 eV; formation energies were 0.5 eV off for Schottky and Frenkel pairs, nearly all in halides, and a like calculation of neutral oxygen vacancies was 0.8 eV off."}}, "run_times": {"this_property": ["Our DFT code, r²SCAN single point, 2 runs (12 atoms): 9 s (50 k-points) and 17 s (5×5×5 k-mesh) on 4 vCPUs (Intel Xeon).", "Our DFT code, r²SCAN single point with band energies, 3 runs (12 atoms): from 5 s (50 k-points, bands at 4 k-points) to 10 s (50 k-points, bands at 49 k-points) on 4 vCPUs, summing to 23 s.", "Our DFT code, HSE06 single point with band energies (12 atoms, 50 k-points, bands at 1 k-point): 35 s on 16 vCPUs (AMD EPYC).", "Our DFT code, r²SCAN DFPT Γ-point phonons, permittivity and Born charges with their ground state (12 atoms, 4×4×4 k-mesh, further k-points of its own for the field's response): 29 s on 16 vCPUs (AMD EPYC).", "pydefect, finite-size charge corrections, 25 runs: 2 to 4 s each on 4 vCPUs, summing to 65 s.", "Its runs, timed or not, include those on the perfect crystal, and any on an element, but not those behind its hull of competing phases."]}}